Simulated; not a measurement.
{"formula": "Cs2Ce2TiS6", "space_group": "C2/m", "property": "band gap", "method": {"name": "HSE06, without phonons or spin–orbit coupling", "program": "dft", "known_error": "We have no test on such magnets, and in our tests on 44 magnetic insulators of 3d metals HSE06 missed the measured gap by 0.7 eV on average."}, "notes": ["The least direct gap is taken within one spin.", "Coordinates of k are in the reciprocal axes of the conventional cell.", "The remaining notes are on the crystal's structure and ground state.", "r²SCAN leaves the 4f electron of trivalent Ce at the Fermi level, which can make an insulator a metal. A partly filled 4f shell has several states in r²SCAN, and a calculation can end in one that is up to 0.1 eV per atom above the lowest.", "r²SCAN+rVV10 can give a metal moments that are too large, or that the real one lacks, and can choose the wrong order."], "caution": "The crystal's structure or ground state is in some doubt; see the notes after the results.", "structure": {"cell": {"a": 6.962, "b": 11.886, "c": 8.453, "beta": 106.59}, "sites": [["Cs", "4g", 0, 0.1723, 0], ["Ce", "4h", 0, 0.3333, 0.5], ["Ti", "2c", 0, 0, 0.5], ["S", "4i", 0.2325, 0, 0.3248], ["S", "8j", 0.2115, 0.1488, 0.6773]], "relaxed_in": "r²SCAN+rVV10", "starting_structure": "a calculated one from the Alexandria database"}, "values": {"band_gap_eV": 2.08, "gap_type": "indirect", "valence_top_at": "Γ", "conduction_bottom_at": "zone-boundary point k = (0, 1, 0)", "least_direct_gap_eV": 2.12, "least_direct_gap_at": "zone-boundary point k = (0, 1, 0)"}, "ground_state": {"method": "r²SCAN+rVV10", "program": "dft", "energy_above_hull_meV_per_atom": 96, "band_gap_eV": 0.0, "magnetic_order": "ferromagnetic", "kind_of_order_is_decided_in_this_method": false}, "notes_on_the_results": {"notes": ["Both edges belong to the majority spin.", "The structure was relaxed as a metal's, since r²SCAN+rVV10 leaves it no gap.", "The remaining notes are on the crystal's structure and ground state.", "The magnetic order is undecided, since the lowest states are too close to rank with confidence.", "The magnetic order is in doubt, since the runs that ranked the orders may have filled the orbitals differently."]}, "run_times": {"this_property": ["HSE06 single point with band energies (11 atoms, 48 k-points, bands at 4 k-points, spin-polarised): 13 min on 16 vCPUs (Intel Xeon)."]}}